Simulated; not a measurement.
{"film": "hydrogenated amorphous carbon (a-C:H) with 36% H", "gas": "Ar", "method": "Plane-wave PAW DFT in VASP 6.6.1, at Γ, in fixed periodic cells with one neutral molecule or atom of the gas. The learned potential PET-MAD-S 1.6, with D3, proposed the sites and paths, and chose the optimiser's steps. Any structure here was then relaxed on r²SCAN+rVV10's own forces, with a cutoff of 400 eV and VASP's standard PAW datasets for most non-metals. Those settings also gave the vibrations, and leave multiple bonds such as N₂'s about 1% too long. Energies are single points at those structures, with more accurate datasets and a cutoff of 600 eV, in r²SCAN+rVV10, rev-vdW-DF2, PBE0-D3(BJ) and r²SCAN. The last lacks long-range dispersion, and any of them may prefer another site or path than the first's. Spin is assumed to be absent. Energies have no zero-point or thermal term, unless they say so.", "cells": "The film is modelled by 5 periodic cells, with no surface, which were chosen from 12 for a low energy and a wide gap. Each was built from chosen groups, with no dangling bond, by Wooten, Winer and Weaire's bond switching on our own rough springs, at a chosen 1.75 g/cm³, so its chemistry is assumed, and a deposited film has more defects. The learned potential PET-MAD-S 1.6 then relaxed each, with or without a brief anneal, and kept whichever of 20 or more local disturbances lowered it, and r²SCAN+rVV10 relaxed it to zero stress. This case tried 5 of them, with their atoms relaxed again in VASP.", "check_against_measurements": "This case has no verdict of its own. r²SCAN+rVV10's medians, with zero-point energy, were compared with measurements by marks that were set beforehand. For He, Ne, H₂, O₂, Ar and N₂ in plain, melt-quenched amorphous SiO₂ they're 0.07 eV from silica glass's heats of solution on average, and five bind too strongly. That passes the mark of 0.1 eV, but is 64% of their mean size, so it shows little more than that they're small. SiO₂ of ordinary density that was built by bond switching does the same.", "known_errors": "These are in r²SCAN+rVV10, with percentages of the values' mean size. A case's cells scatter by 0.12 eV (33%) on average, as a standard deviation, so a median of five is itself rough. In cells of 22 films, nearly all of light elements, eight k-points, relaxing at the final settings, or single points in a second code (our DFT code) each moved the value by at most 0.006 eV (under 2%) on average, as did eight copies of the cell with one molecule, in the learned potential. A harder search from another seed found a site more than 0.05 eV lower in 1 of 30 cells, by 0.38 eV (57% of that one).", "film_alone": {"atoms_in_a_cell": {"C": 96, "H": 54}, "density_g_per_cm3": 1.79, "median_gap_at_Γ_eV": {"r²SCAN+rVV10": 2.04, "rev-vdW-DF2": 1.89, "PBE0-D3(BJ)": 3.52, "r²SCAN": 2.05}}, "definitions": "A cell's energy of solution is that of moving one molecule or atom from the vacuum to the lowest site found in that cell, and is negative where it binds. The gas has to stay whole, with no new covalent bond, though it may bind to a metal's ion, and H₂O, NH₃, HF and H₂ to any cation. The potential relaxed it from dozens of starts in each cell, and r²SCAN+rVV10 from the lowest few of those. A real film also has rare sites that cells so small lack, which could hold the first of a gas more tightly. The gas's vibrations are harmonic, with the film held. One whose force constant is negative or under 0.05 eV/Å² is listed as soft, and is raised to that wherever it's used. The film's strain energy is that of its atoms as they stand, with the gas taken away, minus the relaxed film's. Two of the film's atoms count as bonded up to 0.33 Å beyond their covalent radii's sum, but not a metal to a metal, Si or Ge, nor two cations that only share an edge. A bond is listed as broken or made only if their distance also changes by more than 0.5 Å.", "cells_with_a_value": 5, "median_energy_of_solution_eV": {"r²SCAN+rVV10": -0.28, "rev-vdW-DF2": -0.24, "PBE0-D3(BJ)": -0.21, "r²SCAN": -0.04}, "methods_with_dispersion_agree": {"on_the_sign": true, "spread_eV": 0.07, "as_a_percent_of_r²SCAN+rVV10's": 25}, "r²SCAN+rVV10's_median_with_the_gas's_zero-point_energy_eV": -0.27, "by_cell": {"cell 1": {"energy_above_the_free_gas_eV": {"r²SCAN+rVV10": -0.05, "rev-vdW-DF2": 0.04, "PBE0-D3(BJ)": 0.03, "r²SCAN": 0.21}, "r²SCAN+rVV10": {"zero-point_energy_above_the_free_gas's_eV": 0.02, "gas's_wavenumbers_per_cm": [50, 110, 150], "nearest_contacts_Å": "Ar···H 2.55, Ar···H 2.57, Ar···H 2.58, Ar···H 2.84, Ar···H 2.84, Ar···H 2.88", "gas's_Bader_charge": -0.02, "from_its_centre_to_the_untouched_film's_nearest_atom_Å": 2.4, "film's_largest_move_Å": "H 0.20", "film's_strain_energy_eV": 0.04, "film's_bonds_changed": "none", "film's_atoms_within_4_Å_of_that_centre": "H 0.36 -0.42 -2.49; H 1.81 -1.36 1.22; H -1.72 1.34 -1.37; H -0.32 -2.70 0.80; H 1.88 0.34 -2.10; H -2.22 -1.27 -1.31; H -0.24 1.34 -2.57; H -0.92 -1.58 2.35; H -1.19 -0.89 -2.64; H -1.92 2.27 0.59; C 0.34 0.35 3.10; H 0.05 2.28 2.16; C 1.40 -0.38 -2.79; C 2.30 -0.93 2.08; C -0.28 1.51 2.85; H 2.00 2.34 1.26; C -2.78 1.10 -1.47; C 1.70 -0.10 2.94; C -2.22 -1.12 -2.39; H 2.59 -2.35 -0.20; C -2.91 1.03 1.92; C -3.12 -0.29 1.94; C -2.98 2.04 0.82; C -0.15 -3.69 0.35; C 2.03 -1.72 -2.67; H 3.13 2.16 -0.10; C 0.07 -3.25 -2.03; C -3.57 1.50 -0.47; C -0.71 -3.70 -1.04; C -1.32 -1.51 3.38; C 1.56 -3.03 -1.96"}}, "cell 2": {"energy_above_the_free_gas_eV": {"r²SCAN+rVV10": -0.28, "rev-vdW-DF2": -0.24, "PBE0-D3(BJ)": -0.21, "r²SCAN": -0.04}, "r²SCAN+rVV10": {"zero-point_energy_above_the_free_gas's_eV": 0.01, "gas's_wavenumbers_per_cm": [20, 70, 100], "nearest_contacts_Å": "Ar···H 2.68, Ar···H 2.69, Ar···H 2.81, Ar···H 2.84, Ar···H 2.85, Ar···H 2.95", "gas's_Bader_charge": -0.02, "from_its_centre_to_the_untouched_film's_nearest_atom_Å": 2.64, "film's_largest_move_Å": "H 0.04", "film's_strain_energy_eV": 0.0, "film's_bonds_changed": "none", "film's_atoms_within_4_Å_of_that_centre": "H 0.14 2.00 -1.79; H 0.33 -2.61 0.52; H 1.94 -1.82 0.91; H 2.63 0.94 -0.54; H -1.16 2.59 0.24; H -2.89 0.38 -0.44; H 1.58 -0.93 -2.63; H 1.49 2.85 0.04; H -2.13 1.33 -2.27; C 0.84 -1.82 2.78; H -1.08 -3.16 -0.95; C -3.03 -1.75 0.01; C -3.52 -0.33 0.13; C 2.01 -2.16 1.95; C -2.56 -2.18 1.26; C -3.33 -0.04 1.64; H -0.69 0.26 3.65; C 0.08 3.01 -2.21; C 0.12 -3.66 0.74; H 2.45 0.22 2.83; C -2.77 -1.24 2.20; C 3.49 0.75 -1.18; C -0.33 -2.46 2.91; H 1.54 0.62 -3.44; C -1.28 3.60 -0.18; C 2.19 -0.22 -3.20; H 2.82 -2.52 -1.07"}}, "cell 3": {"energy_above_the_free_gas_eV": {"r²SCAN+rVV10": -0.28, "rev-vdW-DF2": -0.27, "PBE0-D3(BJ)": -0.24, "r²SCAN": -0.05}, "r²SCAN+rVV10": {"zero-point_energy_above_the_free_gas's_eV": 0.01, "gas's_wavenumbers_per_cm": [40, 50, 70], "nearest_contacts_Å": "Ar···H 2.80, Ar···H 2.81, Ar···H 2.91, Ar···H 2.95, Ar···H 2.98, Ar···H 3.00", "gas's_Bader_charge": -0.01, "from_its_centre_to_the_untouched_film's_nearest_atom_Å": 2.8, "film's_largest_move_Å": "H 0.07", "film's_strain_energy_eV": 0.0, "film's_bonds_changed": "none", "film's_atoms_within_4_Å_of_that_centre": "H -1.61 1.38 -1.83; H 1.03 2.37 1.11; H -0.01 0.42 -2.88; H 1.49 -2.52 -0.39; H -1.55 -1.29 2.20; H -1.05 -2.57 1.14; H -1.91 2.35 -0.02; H 2.82 -0.95 1.19; H -0.60 -0.39 3.31; C -1.61 -2.36 2.05; H -2.36 0.68 2.66; H -2.75 -2.15 -1.16; H -2.81 1.95 1.45; C 0.20 1.29 -3.49; H 0.66 -1.47 -3.41; C 1.78 -3.35 0.28; C -2.53 1.65 -2.35; C 1.76 3.04 1.56; H 1.84 2.19 -2.57; C 1.95 -2.88 1.67; H 3.10 2.24 -0.63; H 2.68 -0.08 -2.81; C 2.91 -1.79 1.88; H 0.12 3.42 -1.95"}}, "cell 4": {"energy_above_the_free_gas_eV": {"r²SCAN+rVV10": 0.24, "rev-vdW-DF2": 0.34, "PBE0-D3(BJ)": 0.32, "r²SCAN": 0.5}, "r²SCAN+rVV10": {"zero-point_energy_above_the_free_gas's_eV": 0.02, "gas's_wavenumbers_per_cm": [90, 120, 180], "nearest_contacts_Å": "Ar···H 2.44, Ar···H 2.49, Ar···H 2.55, Ar···H 2.56, Ar···H 2.57, Ar···H 2.59", "gas's_Bader_charge": -0.02, "from_its_centre_to_the_untouched_film's_nearest_atom_Å": 2.35, "film's_largest_move_Å": "H 0.21", "film's_strain_energy_eV": 0.08, "film's_bonds_changed": "none", "film's_atoms_within_4_Å_of_that_centre": "H 0.86 2.10 0.90; H 2.19 -1.13 0.36; H -0.46 1.42 2.06; H -1.53 -1.66 -1.22; H -2.16 0.39 -1.34; H -1.24 2.27 -0.08; H 0.99 -2.05 1.26; H 1.65 0.02 -2.04; H -2.63 -0.55 0.03; H 1.00 -2.22 -1.35; C 1.87 -2.15 0.62; H 0.65 1.39 -2.50; C -3.00 0.21 -0.67; C -2.12 2.20 0.55; H 0.18 -0.06 3.14; C 1.66 0.99 -2.57; C 1.52 -2.89 -0.65; C -3.15 1.39 0.25; C 1.35 3.07 1.08; C -1.63 -1.11 2.93; H 2.98 1.89 0.53; H -1.33 -2.10 2.57; C -0.94 2.09 2.77; C -2.18 -2.39 -1.69; H -0.01 3.77 -0.45; C 2.71 1.86 -1.95; C -0.72 -0.25 3.75; C -2.79 -0.52 2.62; H 1.11 -1.18 -3.51; H -1.84 -3.53 0.09; C -2.15 2.72 1.97"}}, "cell 5": {"energy_above_the_free_gas_eV": {"r²SCAN+rVV10": -0.33, "rev-vdW-DF2": -0.31, "PBE0-D3(BJ)": -0.27, "r²SCAN": -0.09}, "r²SCAN+rVV10": {"zero-point_energy_above_the_free_gas's_eV": 0.01, "gas's_wavenumbers_per_cm": [30, 40, 60], "nearest_contacts_Å": "Ar···H 2.89, Ar···H 2.95, Ar···H 2.96, Ar···H 3.04, Ar···H 3.05, Ar···H 3.10", "gas's_Bader_charge": -0.01, "from_its_centre_to_the_untouched_film's_nearest_atom_Å": 2.88, "film's_largest_move_Å": "H 0.01", "film's_strain_energy_eV": 0.0, "film's_bonds_changed": "none", "film's_atoms_within_4_Å_of_that_centre": "H -0.43 -2.49 1.40; H -0.54 -0.50 2.86; H -0.53 -0.39 -2.89; H -1.71 1.77 -1.78; H 1.00 0.86 -2.75; H 1.95 2.17 1.05; H 2.75 0.31 -1.46; H -2.63 1.87 0.24; H 1.18 0.68 3.11; H 0.53 -3.42 -0.41; H -1.61 2.04 2.40; H -0.41 1.26 3.52; H -1.83 -3.32 0.23; C 1.86 1.49 -3.01; C -0.07 -3.18 2.18; C 2.59 -0.88 2.73; H -1.47 -3.10 -1.79; C -2.72 2.81 -0.32; C -0.56 -1.16 3.73; H -3.92 -0.53 -0.01; C -1.19 -0.65 -3.73; C 3.10 0.93 -2.29; C -2.35 2.66 -1.79; H 1.34 3.30 -1.80"}}}, "run_times": ["r²SCAN+rVV10 relaxation and vibrations of the free gas, in VASP (1 atoms): 98 s on 16 vCPUs (Intel Xeon).", "single points in r²SCAN+rVV10, then rev-vdW-DF2, then r²SCAN, then PBE0-D3(BJ), in VASP, 16 runs (1 to 151 atoms): 177 to 1,468 s each on 16 vCPUs (AMD EPYC, Intel Xeon).", "r²SCAN+rVV10 relaxation of the film alone, in VASP, 10 runs (150 atoms): 154 to 309 s each on 16 vCPUs (AMD EPYC, Intel Xeon).", "the search for sites and paths with the learned potential PET-MAD-S 1.6, 5 runs (151 atoms): 1,015 to 4,416 s each on 16 vCPUs (AMD EPYC, Intel Xeon).", "r²SCAN+rVV10 relaxation of the gas at a site, in VASP, 12 runs (151 atoms): 116 to 396 s each on 16 vCPUs (AMD EPYC, Intel Xeon).", "r²SCAN+rVV10 search for the saddle at a top, in VASP, 12 runs (151 atoms): 272 to 375 s each on 16 vCPUs (AMD EPYC, Intel Xeon).", "r²SCAN+rVV10 relaxations from both sides of the highest top, in VASP, 5 runs (151 atoms): 783 to 1,524 s each on 16 vCPUs (AMD EPYC, Intel Xeon).", "single points in r²SCAN+rVV10, in VASP, 10 runs (150 atoms): 143 to 349 s each on 16 vCPUs (AMD EPYC, Intel Xeon).", "r²SCAN+rVV10 vibrations of the gas in the held film, in VASP, 10 runs (151 atoms): 329 to 2,384 s each on 16 vCPUs (AMD EPYC, Intel Xeon)."]}